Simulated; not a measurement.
{"formula": "Sn", "space_group": "Fd-3m", "property": "the elastic constants, and the bulk, shear and Young's moduli", "method": {"name": "small strains, starting from the crystal as relaxed in optB86b-vdW", "program": "VASP 6.6.1", "run_in": "optB86b-vdW", "as_run": ["VASP strained the relaxed crystal, in optB86b-vdW."], "in_general": "The cell is strained slightly along each independent direction, its atoms are relaxed, and the elastic constants are read from the stresses, in the ground state's own method and magnetic order. The moduli are Hill's means for a dense polycrystal at 0 K. They say how a perfect crystal gives at first, and nothing of when it yields or breaks. Our DFT code, VASP or ABINIT gives the forces and stresses, and our own scripts fit the constants to them. Outside our DFT code they also relax the atoms, and they correct VASP's stress for its cutoff."}, "notes": ["VASP strained the relaxed crystal, in optB86b-vdW."], "values": {"bulk_modulus_in_GPa": 39, "shear_modulus_in_GPa": 21, "Young's_modulus_in_GPa": 52}, "structure": {"origin_choice": 2, "cell": {"a": 6.588}, "sites": [["Sn", "8a", 0.125, 0.125, 0.125]], "relaxed_in": "optB86b-vdW", "starting_structure": "a measured one from the Crystallography Open Database"}, "notes_on_the_results": {"notes": ["Elastic constants in GPa (atoms relaxed under strains of about 2%): C₁₁ = 57.9, C₁₂ = 29.3, C₄₄ = 26.2.", "A polycrystal, by Hill's mean: bulk modulus 38.8 GPa, shear modulus 20.6 GPa, Young's modulus 52.4 GPa, Poisson's ratio 0.27."]}, "run_times": {"this_calculation": ["The learned potential PET-OMat, finite-difference Hessian to precondition DFT's relaxation, 2 runs (2 atoms): 12 s each on 4 vCPUs (AMD EPYC).", "VASP, optB86b-vdW relaxation in a fixed cell for the elastic constants, 2 runs (2 atoms, 18×18×18 k-mesh, 3 steps): 3.8 to 5.3 min each on 16 vCPUs (AMD EPYC).", "Together these used 2.5 vCPU-hours."]}}